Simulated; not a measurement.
{"formula": "CeGdZn2As2O2", "space_group": "P4mm", "property": "Mössbauer parameters", "of": {"nucleus": "155Gd"}, "method": {"name": "r²SCAN", "program": "dft", "known_error": "In our tests its isomer shifts missed 17 measured ones by 0.02 mm/s on average, of a range of 0.7."}, "notes": ["The parameters are for atoms at rest. Velocities are for the γ ray of 86.5 keV. The coupling is eQVzz, for the ground level's tabulated quadrupole moment Q of +1270 mb (Stone, IAEA, INDC(NDS)-0833, 2021).", "The isomer shift is against a source in SmPd₃, from the density at the nucleus by a straight line that is fitted to the measured shifts of 17 sites. Thirteen of those sites are in closely related silicides, and none is in an oxide. In our tests on three metals, Vzz was 0.4 to 1.6 times the measured one.", "Spin–orbit coupling is left out, which can move the gradients at and beside Ce and Gd. In our tests it moved some heavy elements' by next to nothing, and Bi's in Bi₂Se₃ by over half.", "The gradients are those of the magnetic state, whose order, uneven filling of the orbitals or slight distortion can give a site a gradient or an asymmetry that the structure's symmetry forbids.", "The remaining notes are on the crystal's structure and ground state.", "r²SCAN leaves the 4f electron of trivalent Ce at the Fermi level, which can make an insulator a metal. A partly filled 4f shell has several states in r²SCAN, and a calculation can end in one that is up to 0.1 eV per atom above the lowest.", "Beside the open 4f shell of trivalent Ce, Eu or Yb, the gap in r²SCAN usually opens at the 4f levels, and was 4 to 8 times too narrow in our tests on five oxides.", "r²SCAN can choose the wrong magnetic order, or give one to a crystal that really has none."], "caution": "The crystal's structure or ground state is in some doubt; see the notes after the results.", "structure": {"cell": {"a": 4.01, "c": 8.981}, "sites": [["Ce", "1a", 0, 0, 0], ["Gd", "1b", 0.5, 0.5, 0.2591], ["Zn", "2c", 0.5, 0, 0.6301], ["As", "1a", 0, 0, 0.4552], ["As", "1b", 0.5, 0.5, 0.805], ["O", "2c", 0.5, 0, 0.1365]], "relaxed_in": "r²SCAN", "starting_structure": "a calculated one from the Open Quantum Materials Database"}, "values": {"sites": {"Gd": {"isomer_shift_mm_per_s": 0.55, "quadrupole_coupling_mm_per_s": 7.71, "Vzz_1e21_V_per_m2": 17.5, "asymmetry": 0.06, "Vzz_axis": "along c"}}}, "ground_state": {"method": "r²SCAN", "program": "dft", "energy_above_hull_meV_per_atom": 3, "magnetic_order": "ferrimagnetic", "kind_of_order_is_decided_in_this_method": false}, "notes_on_the_results": {"notes": ["No hyperfine field is given, since in our tests at Eu and Gd its contact part was 3 to 8 times the whole measured field.", "The remaining notes are on the crystal's structure and ground state.", "The magnetic order is undecided, since the lowest states are too close to rank with confidence.", "A distortion to a lower symmetry shifts atoms by up to 0.03 Å, which is averaged out in the structure that is given."]}, "run_times": {"this_property": ["r²SCAN single point with electric field gradients (16 atoms, 300 k-points, spin-polarised): 13 min on 16 vCPUs (Intel Xeon)."]}}